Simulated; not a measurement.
{"formula": "C7H9N3O4", "space_group": "P-1", "property": "band gap", "method": {"name": "HSE06, without phonons or spin–orbit coupling, but for the values that name the coupling", "program": "dft", "known_error": ""}, "notes": ["Coordinates of k are in the reciprocal axes of the conventional cell."], "values": {"band_gap_eV": 2.84, "gap_type": "indirect", "valence_top_at": "zone-boundary point k = (0, 0.5, −0.5)", "conduction_bottom_at": "zone-boundary point k = (0.5, 0, −0.5)", "least_direct_gap_eV": 3.02, "least_direct_gap_at": "zone-boundary point k = (0, 0, 0.5)", "band_gap_with_spin_orbit_eV": 2.84}, "structure": {"cell": {"a": 3.55, "b": 10.038, "c": 11.602, "alpha": 98.87, "beta": 93.16, "gamma": 98.3}, "sites": [["C", "2i", 0.0061, 0.236, 0.4605], ["C", "2i", 0.089, 0.9269, 0.716], ["C", "2i", 0.1118, 0.1697, 0.2249], ["C", "2i", 0.1395, 0.8948, 0.5991], ["C", "2i", 0.1969, 0.3345, 0.4024], ["C", "2i", 0.2504, 0.3019, 0.2856], ["C", "2i", 0.3399, 0.6893, 0.0636], ["H", "2i", 0.2064, 0.0266, 0.7645], ["H", "2i", 0.1847, 0.8253, 0.1953], ["H", "2i", 0.1622, 0.5987, 0.2024], ["H", "2i", 0.2913, 0.9698, 0.5541], ["H", "2i", 0.3235, 0.2095, 0.0812], ["H", "2i", 0.2972, 0.4363, 0.4489], ["H", "2i", 0.241, 0.8848, 0.063], ["H", "2i", 0.3577, 0.4958, 0.0917], ["H", "2i", 0.4066, 0.3766, 0.241], ["O", "2i", 0.0989, 0.3834, 0.636], ["O", "2i", 0.1658, 0.1313, 0.1132], ["O", "2i", 0.2413, 0.8158, 0.3703], ["O", "2i", 0.4589, 0.6707, 0.9627], ["N", "2i", 0.0473, 0.73, 0.4183], ["N", "2i", 0.2745, 0.8136, 0.1137], ["N", "2i", 0.2842, 0.5874, 0.1254]], "relaxed_in": "r²SCAN+rVV10", "starting_structure": "a measured one from the Crystallography Open Database"}, "ground_state": {"method": "r²SCAN+rVV10", "program": "dft", "energy_above_hull_meV_per_atom": 275, "band_gap_eV": 2.14, "magnetic_order": "none"}, "notes_on_the_results": {"notes": ["Spin–orbit coupling doesn't change the gap in r²SCAN on this structure, and so is taken not to change HSE06's.", "The remaining notes are on the crystal's structure and ground state.", "Its volume ends 9% smaller than in the measured structure from which it began. The calculation leaves out thermal and zero-point expansion."]}, "run_times": {"this_property": ["HSE06 single point with band energies (46 atoms, 24 k-points, bands at 4 k-points): 34 s on 16 vCPUs (AMD EPYC).", "r²SCAN single point, 2 runs (46 atoms): 6 s (24 k-points) and 15 s (126 k-points) on 16 vCPUs (AMD EPYC).", "r²SCAN single point with band energies, 2 runs (46 atoms, 24 k-points): 12 s (bands at 66 k-points) and 16 s (bands at 100 k-points) on 16 vCPUs (AMD EPYC).", "r²SCAN+SOC single point with band energies (46 atoms, 24 k-points, with a search for the band edges over many further k-points): 25 s on 16 vCPUs (AMD EPYC).", "Together these used 29 vCPU-minutes.", "Of these, the runs added for a study of the band edges with spin–orbit coupling (methods run: r²SCAN, r²SCAN+SOC) used 20 vCPU-minutes.", "A calculation may also rest on runs that weren't added for it."]}}